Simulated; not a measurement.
{"formula": "Mg3Ag2Zn3", "space_group": "Pmmm", "property": "relaxed structure and formation energy", "method": {"name": "r²SCAN", "program": "dft", "known_error": "On alloys and other crystals with few anions or none in our tests, it missed measured formation enthalpies by 0.05 eV per atom and volumes by 1.5% on average. Its competing phases and elements may have used any of our builds. Put on one zero, their energies agreed within 0.13 meV per atom in nine of ten, but about one magnetic run in fifty ended in another state."}, "notes": ["A learned potential took the relaxation's first steps, and DFT finished it. No distortion of lower symmetry was looked for, except any that an order of spins or orbitals brings, so the crystal may be unstable against one.", "The hull is built from a list of measured and predicted phases of these elements, in the same method. Most of those were relaxed by a learned potential and then loosely by DFT, which in a few left the potential's cell as it was.", "In our tests the cohesive energies of 22 transition metals missed by 0.4 eV per atom on average, and a compound carries its elements' errors in proportion.", "The states at the Fermi level are averaged over about 0.1 eV.", "A label such as Mg1 counts that element's sites, in the structure's order.", "The formation energy is relative to hcp Mg, fcc Ag and hcp Zn.", "Our list of phases has no other structure of this formula, so none was compared."], "structure": {"cell": {"a": 4.478, "b": 4.526, "c": 6.65}, "sites": [["Mg", "1a", 0, 0, 0], ["Mg", "1c", 0, 0, 0.5], ["Mg", "1f", 0.5, 0.5, 0], ["Ag", "2s", 0.5, 0, 0.2579], ["Zn", "1h", 0.5, 0.5, 0.5], ["Zn", "2r", 0, 0.5, 0.2673]], "relaxed_in": "r²SCAN", "before_relaxation": {"source": "a calculated one from the Alexandria database", "space_group": "Pmmm", "cell": {"a": 4.532, "b": 4.581, "c": 6.724}, "sites": [["Mg", "1a", 0, 0, 0], ["Mg", "1c", 0, 0, 0.5], ["Mg", "1f", 0.5, 0.5, 0], ["Ag", "2s", 0.5, 0, 0.2567], ["Zn", "1h", 0.5, 0.5, 0.5], ["Zn", "2r", 0, 0.5, 0.2624]]}}, "values": {"formation_energy_eV_per_atom": -0.103, "energy_above_hull_meV_per_atom": 81, "cohesive_energy_eV_per_atom": 2.01, "band_gap_eV": 0.0, "states_at_fermi_level_per_eV_per_atom": 0.24, "unenhanced_sommerfeld_coefficient_mJ_per_K2_per_mol_of_atoms": 0.57, "density_g_per_cm3": 5.97, "volume_Å3_per_atom": 16.85, "magnetic_order": "none", "dimensions_of_bonding": 3, "is_polar": false, "nearest_neighbours_Å": {"Zn–Zn": 2.72, "Mg–Zn": 2.74, "Mg–Ag": 2.76}, "neighbours": {"Mg1": "4 Ag at 2.82 Å, 4 Zn at 2.88 Å and 4 Mg at 3.18 Å", "Mg2": "8 Zn (4 at 2.74 and 4 at 3.18 Å) and 4 Ag at 2.76 Å", "Mg3": "4 Ag at 2.84 Å, 4 Zn at 2.86 Å and 4 Mg at 3.18 Å", "Ag": "6 Mg (2 at 2.76, 2 at 2.82 and 2 at 2.84 Å), 6 Zn (2 at 2.78 and 4 at 3.18 Å) and 1 Ag at 3.22 Å", "Zn1": "4 Zn at 2.72 Å, 4 Ag at 2.78 Å and 4 Mg at 3.18 Å", "Zn2": "3 Zn (2 at 2.72 and 1 at 3.09 Å), 6 Mg (2 at 2.74, 2 at 2.86 and 2 at 2.88 Å) and 4 Ag at 3.18 Å"}, "lowest_mixture_of_other_formulas": [{"formula": "Mg2AgZn3", "space_group": "R-3m", "share_of_atoms": 0.75, "formation_energy_eV_per_atom": -0.176, "structure_is_from": "Alexandria"}, {"formula": "MgAg", "space_group": "Pm-3m", "share_of_atoms": 0.25, "formation_energy_eV_per_atom": -0.211, "structure_is_from": "the Materials Project"}], "energy_above_that_mixture_meV_per_atom": 81}, "notes_on_the_results": {"notes": ["No lower state came from starting with parallel spins."]}, "run_times": {"relaxation_and_ground_state": ["The learned potential PET-MAD, first guess at the structure, which DFT may not use (8 atoms): 10 s on 4 vCPUs (AMD EPYC).", "r²SCAN single point, 5 runs (8 atoms): from 12 s (240 k-points, light settings) to 26 s (640 k-points) on 4 vCPUs (Intel Xeon), summing to 88 s.", "r²SCAN relaxation, 2 runs (8 atoms): 6 s (640 k-points, 5 steps) and 8 s (280 k-points, 6 steps) on 16 vCPUs.", "r²SCAN single point with band energies (8 atoms, 336 k-points, bands at 294 k-points): 14 s on 16 vCPUs (Intel Xeon).", "Together these used 14 vCPU-minutes."]}}